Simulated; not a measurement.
{"formula": "PbPtPuO6", "space_group": "P-31c", "property": "orbital make-up of the electronic states", "method": {"name": "r²SCAN, with Löwdin's projections of the states", "program": "our DFT code", "known_error": "In our tests on 61 crystals, our DFT code and VASP agreed within 0.05 eV on a centre and 1 point on a share nine times in ten, but another choice of orbitals often changes a share by 10 to 60% of itself, and typically moves a centre by 0.1 eV, or by 0.3 for an early metal's d and 0.7 for a metal's p."}, "notes": ["Our DFT code projects the states on free atoms' orbitals, made orthogonal by Löwdin's method, and our own script averages over energy, so counts and shares are approximate.", "A shell's centre is the mean energy of the middle 80% of its filled states, over all its element's atoms, and its marks are the means around their 10% and 90% points. Its count includes its share of the bonds, so a formally empty shell has one too.", "What a shell has below the lowest energy that is counted, as in the 2s bands of N, O and F, is left out, so its count can be short.", "Energies are from the valence-band top, and states are counted down to −12 eV, or −17 for Pb 6s. A shell may have gaps between its marks, so its centre is a mean and needn't be a level. Weight in a distant band can pull a mark far out, and the centre too.", "In reality the 5f states of Pu are much changed by spin–orbit coupling and by correlation, which are left out, so their figures are only a rough guide.", "The shares of the highest filled and the lowest empty state are means over any states that are degenerate with them. Those within 0.3 eV can differ, since a flatter band nearby can outweigh that state.", "The rest of the states lies in shells that aren't named, such as most elements' outer s, or in no orbital, as between the atoms. Most metals' empty p shells aren't projected on, so their neighbours' counts and shares take in part of that weight.", "The d shell of Pu is wide enough to take in part of the neighbours' states, so its weight in the filled states can be too high.", "These states are calculated without spin–orbit coupling, which would split Pb 6p and Pt 5d.", "The remaining notes are on the crystal's structure and ground state.", "Where empty 5f levels set the gap, that in r²SCAN can be far narrower than a hybrid functional's, and we haven't tested it against measurement."], "structure": {"cell": {"a": 5.29, "c": 11.11}, "sites": [["Pb", "2b", 0, 0, 0], ["Pt", "2c", "1/3", "2/3", 0.25], ["Pu", "2d", "2/3", "1/3", 0.25], ["O", "12i", 0.0067, 0.362, 0.1482]], "relaxed_in": "r²SCAN", "starting_structure": "a calculated one from the Alexandria database"}, "values": {"filled_shells": {"Pb 6s": {"electrons_per_atom": 1.8, "centre_eV": -6.01, "lower_mark_eV": -8.2, "upper_mark_eV": -1.3}, "Pb 6p": {"electrons_per_atom": 0.8, "centre_eV": -4.24, "lower_mark_eV": -6.7, "upper_mark_eV": -1.4}, "Pt 5d": {"electrons_per_atom": 7.6, "centre_eV": -4.57, "lower_mark_eV": -6.8, "upper_mark_eV": -1.1}, "Pu 6d": {"electrons_per_atom": 1.5, "centre_eV": -4.95, "lower_mark_eV": -7.3, "upper_mark_eV": -2.4}, "Pu 5f": {"electrons_per_atom": 4.9, "centre_eV": -1.62, "lower_mark_eV": -4.4, "upper_mark_eV": 0.0}, "O 2p": {"electrons_per_atom": 4.6, "centre_eV": -3.81, "lower_mark_eV": -6.5, "upper_mark_eV": -1.5}}, "shares_within_0.3_eV_of_the_valence_band_top_percent": {"Pu 5f": 97, "O 2p": 1, "Pt 5d": 1, "the rest": 1}, "shares_within_0.3_eV_of_the_conduction_band_bottom_percent": {"Pu 5f": 78, "O 2p": 13, "Pt 5d": 6, "Pb 6p": 1, "the rest": 2}, "shares_of_the_highest_filled_state_percent": {"Pu 5f": 97, "Pt 5d": 1, "O 2p": 1, "the rest": 1}, "shares_of_the_lowest_empty_state_percent": {"Pu 5f": 69, "O 2p": 15, "Pt 5d": 13, "the rest": 2}}, "ground_state": {"method": "r²SCAN", "program": "our DFT code", "energy_above_hull_meV_per_atom": 182, "magnetic_order": "none"}, "run_times": {"this_property": ["Our DFT code, r²SCAN single point with density of states (18 atoms, 108 k-points, 720-point k-mesh for the density of states): 54 s on 16 vCPUs (Intel Xeon)."]}}